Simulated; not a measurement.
{"subject": "A step of wet etching: the Si–H bond of Si(OH)–H on an edge of a ten-atom cage cut from silicon and capped with H, as on a (100) face, attacked in water by water, with 3 further water molecules", "context": "The cluster is a free molecule that stands for one site of silicon, with no lattice to hold it. The etchant is met in rinses and every aqueous bath. Clusters and etchants are crossed systematically, so this needn't be a workable etch, and one step's rate isn't a film's etch rate.", "cluster_smiles": "O[Si:1]1([H:2])[SiH]2[SiH2][SiH]3[SiH2][SiH]([SiH2]2)[SiH2][SiH]1[SiH2]3", "etchant_smiles": "[OH2:3]", "numbered_atoms": "1 is the centre, 2 leaves it, and 3 or an atom like it attacks. Protons on N, O, S and halogens are free to move, so the names are of the starting forms.", "total_charge": 0, "method": {"search": "A learned potential (OrbMol-v2), with a correction for the solvent that we fitted to DFT, searched at random for the complexes, intermediates and saddles, with protons passing directly or by way of the other molecules. It kept only paths on which the named etchant breaks the named bond, though a water may bind the centre too, and which leave the cluster's other bonds whole. So an attack by another of the molecules, on another bond or on a capping group may be faster. Most of that search ran on a quicker network that we taught to copy the potential, which then refined the lowest. All structures are closed shells, so no path by way of radicals, or of the solid's own electrons and holes, was searched.", "structures_and_vibrations": "B3LYP-D4 in PySCF, in a C-PCM continuum of water with SMD's radii (but at least 2 Å for metals), then converged the lowest candidates, followed each saddle downhill to both its ends by relaxations in short steps, and gave the vibrations, by differences of its forces. Its basis is def2-SVP on H to F, and def2-TZVP on heavier atoms without the main groups' f functions, with diffuse functions on N, chalcogens and halogens. Every structure, vibration and energy here is from DFT or beyond. ", "energies": "Final energies are single points by PySCF, in the def2-TZVPD basis with density fitting, in SMD's continuum of water at 25 °C, with SMD18's radii for Br and I and at least 2 Å for each metal. Elements past Kr have def2's scalar-relativistic core potentials, and there is no other relativity, no spin–orbit coupling and no counterpoise correction. The second continuum is C-PCM, with 1.2 times the van der Waals radii (1.32 Å for H, and at least 2.4 Å for metals) and no surface tensions. The values in a vacuum are on the same structures. There most ions with two or more negative charges don't bind their last electrons, which only the basis holds in. CCSD(T) is a composite estimate of its basis limit in a vacuum, with ωB97M-V's solvation energy added: Hartree–Fock in quadruple zeta, MP2's correlation extrapolated from triple and quadruple zeta (both by PySCF), and Psi4's DLPNO-CCSD(T) less its local MP2 in triple zeta, with its normal cut-offs, but for a tight one on pairs and looser ones on triples. The bases are jun-cc-pV(n+d)Z for H, B to F and Al to Cl, cc-pwCVnZ for the d block, and aug-cc-pwCVnZ less its highest diffuse shell for the heavier p block, with core potentials from Cu on. The d block's outer cores and the heavier p block's d shells are correlated, and other cores are frozen. On 14 small reactions of ours, the local approximation was 0.014 eV (0.6% of their mean size) from canonical CCSD(T) on average, and at most 0.04 eV (3%), and bound every complex a little too weakly.", "charges_and_bond_orders": "Charges, Wiberg's bond orders (both in intrinsic atomic orbitals) and frontier levels are ωB97M-V's in SMD. Atoms are numbered by their lines in that point's own structure, and angles are in degrees.", "free_energies": "A free energy adds to each method's energy the zero-point and thermal terms of a rigid rotor and harmonic oscillator, with Grimme's free-rotor entropy for soft modes, at 1 mol/L. Each state is the lowest arrangement that was found for it, with no symmetry number or entropy of conformers, so values are for one bond. Changes of conformer and of hydrogen bonds, the moves of protons away from an intermediate's centre or within the reactants' and products' complexes, and a metal's uptake of water are all taken to be fast.", "barriers_and_rates": "The barrier is the largest rise in free energy along the path, from the separate reactants, their complex, or any intermediate that is reached before that rise's top. B3LYP-D4, with estimated thermal terms, judges which minima off the path are so reached. But where such a minimum seemed deep enough to raise the barrier, and its way in lay within about 30 kJ/mol of that top, ωB97M-V at 25 °C settles it for all methods. Every method's barrier is along the path that is lowest by ωB97M-V, which needn't be its own lowest. Rates are Eyring's, with no tunnelling or recrossing. The continuum is that of pure water at 25 °C at every temperature, which is a rough stand-in for a hot or concentrated bath, and its own entropy is counted in the energy. Bringing molecules together costs a gas's entropy here, so a barrier from the separate reactants probably grows too fast with temperature, by roughly 15 kJ/mol in 100 K, and these rates give no reliable activation energy."}, "known_errors": "These calculations missed their check against measurements, in every method. On 31 measured rates of molecules in water, ωB97M-V's barriers are 13 kJ/mol (17%) off on average, which is over a hundredfold in rate. It orders 49 of 53 clearly different pairs of molecules' rates rightly, but its differences are about as far off as the measured ones are large. Against 19 etch rates of Si, Ge and their compounds, each taken as one site's barrier, it's 27 kJ/mol (30%) off, and orders only 16 of 21 clear pairs rightly, so it doesn't predict selectivities. Its 22 activation energies are 30 kJ/mol (51%) too low on average. No molecule tested an oxidation, fluoride's attack on Si, or any bond of Si or Ge but Si–O, and nothing tested HfO₂, ZrO₂, a low-k film or any III–V compound but AlN. For Si–Si and Si–H bonds, ωB97M-V's barriers are 4 kJ/mol (5%) off on average against five etch rates of silicon, in baths with no oxidant. In our own tests, three new searches in place of the one, with an earlier and less thorough way of following them up, moved 102 barriers by 4 kJ/mol (6%) on average, 13 of them by over 10, and by at most 26. Converging and vibrating the structures again in a triple-zeta basis on every atom moved 21 smaller cases' barriers by 1.2 kJ/mol (1.4%) on average, and by at most 4. The forces leave out the grid's response. Adding it, on a finer grid, moved 34 structures' free energies by 0.3 kJ/mol on average (0.4% of a typical barrier), and by at most 3.", "separate_reactants": {"about": "The zero of every level is the cluster alone at 1 mol/L, and the etchant together with its waters at 13.8 mol/L, which is pure water's 55.3 shared among such clusters, each in the continuum.", "cluster": {"centre": "Si2", "centre's_charge": 0.74, "centre's_neighbours": [{"atoms": "Si2–H13", "group": "H, which leaves", "length_ang": 1.492, "bond_order": 0.9, "charge": -0.15}, {"atoms": "Si2–O1", "group": "OH", "length_ang": 1.675, "bond_order": 0.75, "charge": -0.9, "hydrogen_bonds_accepted": 0, "angle_from_the_leaving_atom": 110}, {"atoms": "Si2–Si3", "group": "SiH(Si)(Si)", "length_ang": 2.344, "bond_order": 0.97, "charge": 0.01, "angle_from_the_leaving_atom": 110}, {"atoms": "Si2–Si10", "group": "SiH(Si)(Si)", "length_ang": 2.351, "bond_order": 0.94, "charge": -0.02, "angle_from_the_leaving_atom": 109}], "highest_filled_eV": -9.195, "lowest_empty_eV": 0.374}, "etchant_with_its_waters": {"molecules": "4 H₂O", "highest_filled_eV": -11.552}}, "mechanism": "associative: the centre takes a new group, and the bond breaks afterwards", "lowest_path_found": [{"point": "the reactants' complex", "molecules": "Si₁₀H₁₆O + 4 H₂O", "free_energy_at_25_C_kJ_per_mol": {"ωB97M-V": 11.2, "PBE0-D3(BJ)": 4.7, "r²SCAN-D4": 6.6, "LC-ωPBE-D3(BJ)": 9.9, "ωB97M-V in C-PCM": 14.7}, "energy_without_thermal_terms_by_ωB97M-V_kJ_per_mol": -37.3, "centre": "Si2", "centre's_charge": 0.73, "centre's_neighbours": [{"atoms": "Si2–H3", "group": "H, which leaves", "length_ang": 1.488, "bond_order": 0.93, "charge": -0.13}, {"atoms": "Si2–O1", "group": "OH", "length_ang": 1.666, "bond_order": 0.76, "charge": -0.89, "hydrogen_bonds_accepted": 1, "angle_from_the_leaving_atom": 105}, {"atoms": "Si2–Si4", "group": "SiH(Si)(Si)", "length_ang": 2.353, "bond_order": 0.95, "charge": -0.01, "angle_from_the_leaving_atom": 109}, {"atoms": "Si2–Si11", "group": "SiH(Si)(Si)", "length_ang": 2.353, "bond_order": 0.94, "charge": -0.03, "angle_from_the_leaving_atom": 109}], "imaginary_modes_counted_as_real_per_cm": ["11i"]}, {"point": "saddle 1", "what": "Between the two ends of its descents, Si2–O14 forms, H33 moves from O14 to O13 and H38 moves from O13 to O16.", "unstable_mode_per_cm": "590i", "that_mode_mostly_changes": ["O16–H38", "O13–H38"], "free_energy_at_25_C_kJ_per_mol": {"ωB97M-V": 85.2, "PBE0-D3(BJ)": 76.4, "r²SCAN-D4": 69.0, "LC-ωPBE-D3(BJ)": 90.1, "ωB97M-V in C-PCM": 91.5}, "energy_without_thermal_terms_by_ωB97M-V_kJ_per_mol": 42.8, "note": "By ωB97M-V, with the thermal terms, it lies under a neighbouring minimum, and so is no barrier from that side.", "centre": "Si2", "centre's_charge": 0.97, "centre's_neighbours": [{"atoms": "Si2–H3", "group": "H, which leaves", "length_ang": 1.499, "bond_order": 0.85, "charge": -0.19}, {"atoms": "Si2–O1", "group": "OH", "length_ang": 1.72, "bond_order": 0.65, "charge": -0.85, "hydrogen_bonds_accepted": 1, "angle_from_the_leaving_atom": 125}, {"atoms": "Si2–Si4", "group": "SiH(Si)(Si)", "length_ang": 2.363, "bond_order": 0.9, "charge": -0.05, "angle_from_the_leaving_atom": 118}, {"atoms": "Si2–Si11", "group": "SiH(Si)(Si)", "length_ang": 2.565, "bond_order": 0.69, "charge": -0.17, "angle_from_the_leaving_atom": 85}, {"atoms": "Si2–O14", "group": "OH", "length_ang": 1.818, "bond_order": 0.47, "charge": -0.87, "hydrogen_bonds_accepted": 1, "angle_from_the_leaving_atom": 90}], "other_changing_bonds": [{"atoms": "O13–H33", "length_ang": 1.048, "bond_order": 0.62}, {"atoms": "O13–H38", "length_ang": 1.185, "bond_order": 0.44}, {"atoms": "O14–H33", "length_ang": 1.475, "bond_order": 0.22}, {"atoms": "O16–H38", "length_ang": 1.234, "bond_order": 0.4}]}, {"point": "intermediate 1", "what": "an adduct", "molecules": "Si₁₀H₁₇O₂⁻ + H₃O⁺ + 2 H₂O", "free_energy_at_25_C_kJ_per_mol": {"ωB97M-V": 88.7, "PBE0-D3(BJ)": 80.5, "r²SCAN-D4": 74.6, "LC-ωPBE-D3(BJ)": 93.7, "ωB97M-V in C-PCM": 100.0}, "energy_without_thermal_terms_by_ωB97M-V_kJ_per_mol": 32.1, "centre": "Si2", "centre's_charge": 0.96, "centre's_neighbours": [{"atoms": "Si2–H3", "group": "H, which leaves", "length_ang": 1.502, "bond_order": 0.85, "charge": -0.2}, {"atoms": "Si2–O1", "group": "OH", "length_ang": 1.719, "bond_order": 0.65, "charge": -0.86, "hydrogen_bonds_accepted": 1, "angle_from_the_leaving_atom": 123}, {"atoms": "Si2–Si4", "group": "SiH(Si)(Si)", "length_ang": 2.514, "bond_order": 0.72, "charge": -0.12, "angle_from_the_leaving_atom": 86}, {"atoms": "Si2–Si11", "group": "SiH(Si)(Si)", "length_ang": 2.374, "bond_order": 0.88, "charge": -0.06, "angle_from_the_leaving_atom": 114}, {"atoms": "Si2–O15", "group": "OH", "length_ang": 1.818, "bond_order": 0.47, "charge": -0.9, "hydrogen_bonds_accepted": 1, "angle_from_the_leaving_atom": 91}]}, {"point": "saddle 2", "what": "Between the two ends of its descents, Si2–H3 breaks, H32 moves from O13 to H3 and H38 moves from O16 to O13.", "unstable_mode_per_cm": "580i", "that_mode_mostly_changes": ["H3–H32", "O13–H32", "Si2–H3"], "free_energy_at_25_C_kJ_per_mol": {"ωB97M-V": 106.6, "PBE0-D3(BJ)": 93.6, "r²SCAN-D4": 84.6, "LC-ωPBE-D3(BJ)": 104.5, "ωB97M-V in C-PCM": 121.3}, "energy_without_thermal_terms_by_ωB97M-V_kJ_per_mol": 60.4, "centre": "Si2", "centre's_charge": 1.0, "centre's_neighbours": [{"atoms": "Si2–H3", "group": "H, which leaves", "length_ang": 1.697, "bond_order": 0.44, "charge": -0.3}, {"atoms": "Si2–O1", "group": "OH", "length_ang": 1.752, "bond_order": 0.57, "charge": -0.95, "hydrogen_bonds_accepted": 0, "angle_from_the_leaving_atom": 173}, {"atoms": "Si2–Si4", "group": "SiH(Si)(Si)", "length_ang": 2.368, "bond_order": 0.88, "charge": -0.02, "angle_from_the_leaving_atom": 83}, {"atoms": "Si2–Si11", "group": "SiH(Si)(Si)", "length_ang": 2.363, "bond_order": 0.88, "charge": -0.03, "angle_from_the_leaving_atom": 84}, {"atoms": "Si2–O14", "group": "OH", "length_ang": 1.711, "bond_order": 0.67, "charge": -0.87, "hydrogen_bonds_accepted": 1, "angle_from_the_leaving_atom": 83}], "other_changing_bonds": [{"atoms": "H3–H32", "length_ang": 1.097, "bond_order": 0.27}, {"atoms": "O13–H32", "length_ang": 1.128, "bond_order": 0.53}, {"atoms": "O13–H38", "length_ang": 1.047, "bond_order": 0.62}, {"atoms": "O16–H38", "length_ang": 1.481, "bond_order": 0.22}]}, {"point": "the products' complex", "molecules": "Si₁₀H₁₆O₂ + H₂ + 3 H₂O", "free_energy_at_25_C_kJ_per_mol": {"ωB97M-V": -62.5, "PBE0-D3(BJ)": -57.6, "r²SCAN-D4": -67.2, "LC-ωPBE-D3(BJ)": -59.9, "ωB97M-V in C-PCM": -59.5}, "energy_without_thermal_terms_by_ωB97M-V_kJ_per_mol": -88.2, "centre": "Si2", "centre's_charge": 1.14, "centre's_neighbours": [{"atoms": "Si2–H3", "group": "H₂, which leaves", "length_ang": 4.635, "bond_order": 0, "charge": 0.01}, {"atoms": "Si2–O1", "group": "OH", "length_ang": 1.649, "bond_order": 0.8, "charge": -0.92, "hydrogen_bonds_accepted": 0}, {"atoms": "Si2–Si4", "group": "SiH(Si)(Si)", "length_ang": 2.36, "bond_order": 0.89, "charge": -0.07}, {"atoms": "Si2–Si11", "group": "SiH(Si)(Si)", "length_ang": 2.353, "bond_order": 0.92, "charge": -0.03}, {"atoms": "Si2–O14", "group": "OH", "length_ang": 1.663, "bond_order": 0.72, "charge": -0.9, "hydrogen_bonds_accepted": 1}], "imaginary_modes_counted_as_real_per_cm": ["98i"]}], "barrier": {"at_25_C_kJ_per_mol": {"ωB97M-V": 106.6, "PBE0-D3(BJ)": 93.6, "r²SCAN-D4": 84.6, "LC-ωPBE-D3(BJ)": 104.5, "ωB97M-V in C-PCM": 121.3}, "range_over_the_methods_kJ_per_mol": 36.7, "that_range_as_percent_of_ωB97M-V's_barrier": 34, "by_ωB97M-V_it_runs": "from the separate reactants to saddle 2", "its_parts_by_ωB97M-V_kJ_per_mol": {"energy_in_a_vacuum": 80.9, "the_continuum": -20.4, "zero_point_energy": -3.9, "thermal_enthalpy": -3.2, "minus_T_times_entropy": 53.3}, "the_same_rise_by_the_structures'_B3LYP-D4_kJ_per_mol": 122.2}, "rates": [{"celsius": 25, "barrier_by_ωB97M-V_kJ_per_mol": 106.6, "log10_of_the_rate_per_second_in_pure_water": {"ωB97M-V": -5.9, "PBE0-D3(BJ)": -3.6, "r²SCAN-D4": -2.0, "LC-ωPBE-D3(BJ)": -5.5, "ωB97M-V in C-PCM": -8.5}}, {"celsius": 80, "barrier_by_ωB97M-V_kJ_per_mol": 116.9, "log10_of_the_rate_per_second_in_pure_water": {"ωB97M-V": -4.4, "PBE0-D3(BJ)": -2.5, "r²SCAN-D4": -1.2, "LC-ωPBE-D3(BJ)": -4.1, "ωB97M-V in C-PCM": -6.6}}, {"celsius": 160, "barrier_by_ωB97M-V_kJ_per_mol": 132.1, "log10_of_the_rate_per_second_in_pure_water": {"ωB97M-V": -3.0, "PBE0-D3(BJ)": -1.4, "r²SCAN-D4": -0.3, "LC-ωPBE-D3(BJ)": -2.7, "ωB97M-V in C-PCM": -4.7}}], "net_reaction": {"about": "That bond's reaction with the neutral reagent, between separate molecules in the continuum with no explicit water, each at 1 mol/L but for water, which is pure. Against eight measured equilibria, ωB97M-V's net reactions are 28 kJ/mol (109%) too favourable for the four in which HF replaces a borate's OH, and 6 (47%) off on average for the rest.", "smiles": "O + O[SiH]1[SiH]2[SiH2][SiH]3[SiH2][SiH]([SiH2]2)[SiH2][SiH]1[SiH2]3 >> O[Si]1(O)[SiH]2[SiH2][SiH]3[SiH2][SiH]([SiH2]2)[SiH2][SiH]1[SiH2]3 + [H][H]", "free_energy_at_25_C_kJ_per_mol": {"ωB97M-V": -74.9, "PBE0-D3(BJ)": -66.6, "r²SCAN-D4": -79.0, "LC-ωPBE-D3(BJ)": -70.9, "CCSD(T)": -71.5, "ωB97M-V in C-PCM": -82.5}, "energy_without_thermal_terms_by_ωB97M-V_kJ_per_mol": -62.3}, "other_saddles_or_held_points": {"about": "These are the structures' own B3LYP-D4 energies, with no thermal terms, above the reactants' complex. None is on the paths above.", "list": [{"between": ["the reactants' complex", "a side reaction's product"], "is_a_saddle": true, "energy_kJ_per_mol": 99.8, "changing_bonds_ang": ["Si–Si 2.92", "O–H 1.23", "O–H 1.19", "O–H 1.59"]}, {"between": ["the reactants' complex", "the products' complex"], "is_a_saddle": true, "energy_kJ_per_mol": 133.0, "changing_bonds_ang": ["Si–H 1.69", "H–H 1.07", "O–H 1.15", "O–H 1.03", "O–H 1.53"]}]}, "starts_in_the_search": 8547, "series": ["Si–H on cages cut from silicon, in which what changes is the site", "Si(OH)–H on an edge of a ten-atom cage cut from silicon and capped with H, as on a (100) face with each etchant"], "structures_ang": {"the separate cluster": ["O -1.976 -3.058 0.695", "Si -0.884 -2.355 -0.363", "Si 1.015 -1.841 0.912", "Si 2.613 -0.806 -0.463", "Si 1.733 1.164 -1.385", "Si 1.101 2.618 0.346", "Si -0.516 1.591 1.704", "Si 0.389 -0.368 2.629", "Si -2.395 1.059 0.401", "Si -1.772 -0.402 -1.326", "Si -0.151 0.630 -2.676", "H -2.850 -3.300 0.350", "H -0.534 -3.320 -1.445", "H 1.585 -3.091 1.494", "H 3.022 -1.736 -1.552", "H 3.824 -0.490 0.345", "H 2.763 1.818 -2.243", "H 0.550 3.876 -0.231", "H 2.293 2.974 1.164", "H -0.912 2.523 2.800", "H 1.577 -0.027 3.460", "H -0.615 -1.022 3.514", "H -2.979 2.306 -0.166", "H -3.434 0.418 1.254", "H -2.968 -0.747 -2.151", "H -0.719 1.867 -3.280", "H 0.240 -0.282 -3.787"], "the reactants' complex": ["O -0.396 2.606 0.003", "Si 0.937 1.609 -0.055", "H 2.072 2.462 0.393", "Si 1.390 0.814 -2.223", "Si 3.429 -0.353 -2.172", "Si 3.283 -2.172 -0.696", "Si 1.577 -3.615 -1.414", "Si -0.468 -2.464 -1.457", "Si -0.292 -0.657 -2.944", "Si -0.960 -1.673 0.699", "Si 0.735 -0.217 1.415", "Si 2.770 -1.391 1.456", "O -2.449 1.467 3.442", "O -2.779 1.812 -0.802", "O -4.191 1.054 1.387", "O -0.989 3.582 2.505", "H -1.282 2.261 -0.320", "H 1.497 1.961 -3.173", "H 4.524 0.561 -1.740", "H 3.759 -0.843 -3.540", "H 4.585 -2.902 -0.671", "H 1.892 -4.134 -2.774", "H 1.481 -4.781 -0.492", "H -1.551 -3.383 -1.915", "H 0.028 -1.157 -4.310", "H -1.599 0.057 -3.023", "H -1.058 -2.827 1.636", "H -2.275 -0.980 0.693", "H 0.420 0.277 2.789", "H 3.859 -0.499 1.942", "H 2.670 -2.542 2.397", "H -1.819 0.736 3.545", "H -1.901 2.234 3.138", "H -3.316 1.506 -0.024", "H -2.760 1.062 -1.415", "H -4.944 1.639 1.559", "H -3.578 1.186 2.156", "H -1.518 4.390 2.428", "H -0.786 3.314 1.577"], "saddle 1": ["O 1.272 1.820 -0.613", "Si 1.693 0.235 -0.092", "H 2.902 -0.522 -0.552", "Si 0.235 -0.820 1.438", "Si 0.303 -3.169 1.394", "Si -0.578 -4.029 -0.599", "Si -2.821 -3.357 -0.752", "Si -2.945 -1.014 -0.822", "Si -1.994 -0.141 1.138", "Si -1.674 -0.247 -2.637", "Si 0.577 -0.746 -2.183", "Si 0.676 -3.088 -2.340", "O 1.616 2.614 2.858", "O 2.681 1.053 1.196", "O 1.189 6.102 0.599", "O 0.303 3.626 1.110", "H 0.692 1.842 -1.387", "H 0.573 -0.449 2.851", "H -0.469 -3.694 2.558", "H 1.709 -3.638 1.565", "H -0.498 -5.521 -0.592", "H -3.589 -3.887 0.411", "H -3.441 -3.929 -1.982", "H -4.377 -0.599 -0.916", "H -2.063 1.349 1.093", "H -2.804 -0.569 2.317", "H -1.878 1.230 -2.744", "H -2.221 -0.831 -3.899", "H 1.310 -0.287 -3.420", "H 2.082 -3.572 -2.194", "H 0.189 -3.618 -3.649", "H 1.056 2.110 3.472", "H 2.093 1.917 2.237", "H 2.084 6.104 0.223", "H 3.287 0.428 1.621", "H 0.646 6.566 -0.058", "H 0.620 3.019 0.383", "H 0.926 3.172 2.074", "H 0.638 4.541 0.893"], "intermediate 1": ["O -2.599 -0.964 -0.156", "Si -1.625 0.062 -1.132", "H -2.174 1.247 -1.875", "Si -1.505 1.574 0.873", "Si -0.594 3.679 0.352", "Si 1.646 3.413 -0.286", "Si 2.860 2.580 1.540", "Si 1.888 0.573 2.273", "Si -0.359 0.946 2.824", "Si 1.952 -0.950 0.492", "Si 0.721 -0.212 -1.369", "Si 1.715 1.824 -2.009", "O -1.315 -3.545 -2.406", "O -1.544 -2.728 1.555", "O -2.003 -1.045 -2.524", "O -0.463 -4.194 -0.187", "H -3.072 -1.630 -0.681", "H -2.892 1.912 1.357", "H -0.662 4.669 1.469", "H -1.323 4.303 -0.795", "H 2.257 4.695 -0.749", "H 2.863 3.580 2.647", "H 4.283 2.349 1.156", "H 2.672 0.034 3.425", "H -0.900 -0.332 3.382", "H -0.429 1.939 3.939", "H 1.474 -2.284 0.958", "H 3.370 -1.141 0.063", "H 1.068 -1.171 -2.468", "H 3.135 1.584 -2.404", "H 1.027 2.373 -3.214", "H -0.844 -3.889 -1.158", "H -2.104 -4.065 -2.621", "H -1.911 -1.974 1.018", "H -0.916 -2.333 2.180", "H -1.733 -0.674 -3.378", "H -1.591 -2.567 -2.466", "H -0.873 -3.582 0.559", "H 0.500 -4.054 -0.181"], "saddle 2": ["O -0.826 2.996 0.819", "Si 0.201 1.584 0.679", "H 1.351 0.338 0.609", "Si -0.776 0.209 2.340", "Si 0.081 -1.959 2.089", "Si -0.341 -2.735 -0.088", "Si -2.674 -2.855 -0.333", "Si -3.617 -0.720 -0.069", "Si -3.109 0.080 2.084", "Si -2.734 0.711 -1.713", "Si -0.400 0.831 -1.479", "Si 0.462 -1.326 -1.787", "O 3.495 -0.219 0.805", "O 1.583 2.567 0.897", "O 3.105 2.817 -1.391", "O 4.378 0.463 -1.458", "H -1.780 2.844 0.776", "H -0.480 0.699 3.723", "H -0.569 -2.917 3.032", "H 1.543 -1.993 2.378", "H 0.234 -4.103 -0.253", "H -3.247 -3.787 0.681", "H -3.021 -3.394 -1.679", "H -5.099 -0.817 -0.231", "H -3.726 1.429 2.254", "H -3.733 -0.819 3.096", "H -3.342 2.064 -1.554", "H -3.135 0.204 -3.057", "H 0.137 1.737 -2.544", "H 1.952 -1.311 -1.798", "H 0.025 -1.910 -3.090", "H 2.409 0.075 0.733", "H 3.508 -1.187 0.915", "H 2.455 2.935 -2.101", "H 1.343 3.489 1.085", "H 2.566 2.737 -0.565", "H 3.913 1.344 -1.535", "H 3.900 0.001 -0.135", "H 3.970 -0.104 -2.132"], "the products' complex": ["O -2.791 0.548 0.408", "Si -1.369 0.267 -0.378", "H 0.895 3.930 -2.093", "Si 0.427 1.099 0.909", "Si 0.265 0.122 3.037", "Si 0.397 -2.216 2.855", "Si 2.456 -2.794 1.885", "Si 2.633 -1.822 -0.245", "Si 2.500 0.510 -0.018", "Si 0.883 -2.615 -1.593", "Si -1.191 -2.064 -0.641", "Si -1.330 -3.034 1.492", "O -3.153 3.157 0.951", "O -1.460 1.064 -1.835", "O 0.576 0.968 -3.570", "O -2.313 3.695 -1.603", "H -2.967 1.489 0.685", "H 0.327 2.583 1.032", "H 1.362 0.603 3.923", "H -1.028 0.504 3.671", "H 0.295 -2.832 4.210", "H 3.574 -2.318 2.747", "H 2.564 -4.276 1.775", "H 3.941 -2.194 -0.859", "H 2.685 1.162 -1.345", "H 3.603 0.978 0.867", "H 0.992 -2.029 -2.960", "H 0.996 -4.094 -1.731", "H -2.296 -2.570 -1.508", "H -1.217 -4.516 1.393", "H -2.652 -2.720 2.102", "H -2.485 3.489 1.572", "H -2.862 3.479 0.061", "H 1.283 3.339 -1.811", "H 1.351 1.412 -3.188", "H 0.870 0.056 -3.728", "H -0.690 1.012 -2.466", "H -2.019 2.773 -1.791", "H -3.052 3.854 -2.210"]}, "run_times": ["search by a learned potential (OrbMol-v2) plus a model of solvation (39 atoms): 982 s on 32 vCPUs (Intel Xeon).", "convergence of saddles, with the descents to their ends, by B3LYP-D4 in C-PCM water, in PySCF, 4 runs (39 atoms): 1,407 to 3,447 s each on 16 vCPUs (AMD EPYC, Intel Xeon).", "relaxation of the lowest candidates by B3LYP-D4 in C-PCM water, in PySCF, 6 runs (27 to 39 atoms): 231 to 1,747 s each on 16 vCPUs (AMD EPYC, Intel Xeon).", "vibrations by B3LYP-D4 in C-PCM water, in PySCF, 12 runs (27 to 39 atoms): 805 to 1,865 s each on 32 vCPUs (AMD EPYC, Intel Xeon).", "search by a learned potential (OrbMol-v2) plus a model of solvation, 3 runs (12 to 28 atoms): 56 to 287 s each on 16 vCPUs (AMD EPYC).", "relaxation of the lowest candidates by B3LYP-D4 in C-PCM water, in PySCF, 3 runs (2 to 12 atoms): 12 to 133 s each on 4 vCPUs (AMD EPYC).", "vibrations by B3LYP-D4 in C-PCM water, in PySCF, 3 runs (2 to 12 atoms): 4 to 235 s each on 4 vCPUs (AMD EPYC, Intel Xeon).", "search by a learned potential (OrbMol-v2) plus a model of solvation, 2 runs (2 to 3 atoms): 10 to 13 s each on 4 vCPUs (AMD EPYC).", "def2-TZVPD single points in PySCF, in four functionals in SMD water, and in ωB97M-V also in C-PCM and a vacuum, 5 runs (39 atoms): 814 to 1,087 s each on 16 vCPUs (AMD EPYC, Intel Xeon).", "def2-TZVPD single points in PySCF, in four functionals in SMD water, and in ωB97M-V also in C-PCM and a vacuum, 2 runs (27 to 28 atoms): 688 to 810 s each on 8 vCPUs (AMD EPYC, Intel Xeon).", "def2-TZVPD single points in PySCF, in four functionals in SMD water, and in ωB97M-V also in C-PCM and a vacuum, 3 runs (2 to 12 atoms): 5 to 81 s each on 4 vCPUs (AMD EPYC)."]}